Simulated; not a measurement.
{"formula": "AgHfSi2O7", "space_group": "C2", "property": "band gap and magnetic moments under pressure", "method": {"name": "r²SCAN, from cells of slightly less and more volume with the shape and atoms relaxed, at 0 K", "program": "dft", "known_error": "In our tests of r²SCAN on nine mostly stiff crystals without moments, the gap's dE/d ln V was on average 1.0 eV from the measured one and its dE/dP 7 meV per GPa, though a soft crystal's error per GPa can be many times that, and those tests say nothing of a magnet's slopes."}, "notes": ["The slopes leave out spin–orbit coupling, which can change them.", "The remaining notes are on the crystal's structure and ground state.", "r²SCAN can choose the wrong magnetic order, or give one to a crystal that really has none."], "caution": "Some of these results are doubtful; see the notes after them.", "structure": {"cell": {"a": 6.818, "b": 8.541, "c": 4.752, "beta": 103.63}, "sites": [["Ag", "2a", 0, 0, 0], ["Hf", "2a", 0, 0.617, 0], ["Si", "4c", 0.204, 0.2898, 0.414], ["O", "2b", 0, 0.229, 0.5], ["O", "4c", 0.1215, 0.8006, 0.2857], ["O", "4c", 0.1699, 0.4562, 0.2519], ["O", "4c", 0.2444, 0.6532, 0.8011]], "relaxed_in": "r²SCAN", "starting_structure": "a calculated one from the Open Quantum Materials Database"}, "values": {"gap_slope_with_pressure_meV_per_GPa": 12.3, "gap_slope_with_log_volume_eV": -1.95, "least_direct_gap_slope_with_log_volume_eV": -1.82, "log_moment_slope_with_log_volume": -0.13, "hydrostatic_bulk_modulus_GPa": 159}, "ground_state": {"method": "r²SCAN", "program": "dft", "energy_above_hull_meV_per_atom": 63, "band_gap_eV": 0.78, "band_gap_with_spin_orbit_eV": 0.76, "magnetic_order": "antiferromagnetic"}, "notes_on_the_results": {"notes": ["With 2% less and more volume (steps of 0.02 in ln V), and the shape and atoms relaxed, in the same magnetic order, the pressure changes by +3.32 and −3.04 GPa, which is a bulk modulus of 159 GPa. Each 1% of volume changes a by 0.35%, b by 0.33% and c by 0.36%, and the angles too.", "The r²SCAN gap changes by +38 meV when squeezed and by −41 meV when stretched, so dE/d ln V is −1.95 eV and dE/dP is 12.3 meV per GPa.", "The least direct gap changes by +35 meV when squeezed and by −38 meV when stretched, so its dE/d ln V is −1.82 eV and its dE/dP is 11.5 meV per GPa.", "The integral of the spin density's size, which is 0.09 μB per atom, changes by +0.22% when squeezed and by −0.30% when stretched, so d ln m/d ln V is −0.13.", "Its elastic constants didn't settle whether the structure is mechanically stable, and these results are for it with its symmetry kept.", "The remaining notes are on the crystal's structure and ground state.", "Without a U, the gap in r²SCAN of a compound with moments on an open d shell can be several times too narrow."]}, "run_times": {"this_property": ["r²SCAN relaxation in a fixed cell, 7 runs (22 atoms, 144 k-points, spin-polarised): from 36 s (3 steps) to 72 s (5 steps) on 16 vCPUs (AMD EPYC), summing to 6.2 min.", "r²SCAN single point with band energies, 3 runs (22 atoms, 144 k-points, bands at 52 k-points, spin-polarised): 31 to 38 s each on 16 vCPUs (AMD EPYC), summing to 1.7 min.", "Together these used 2.1 vCPU-hours."]}}